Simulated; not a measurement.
{"formula": "Cs2AgInCl6", "space_group": "Fm-3m", "property": "effective masses", "method": {"name": "r²SCAN+rVV10 without spin–orbit coupling or phonons, as the bare bands' conductivity masses, averaged over each edge's carriers at 300 K", "program": "The DFT code and BoltzTraP2 26.3.1", "known_error": "In our tests against HSE06 with spin–orbit coupling, r²SCAN's mean masses were 8% off for the electrons of 12 semiconductors and 13% off for the holes of nine, which were mostly too light."}, "notes": ["The distance to the next band is the least at one k-point, among the states within 0.1 eV of the edge.", "Spin–orbit coupling on its heavy atoms can change the masses markedly.", "Spin–orbit coupling splits a degenerate valence top, and in our tests on nine cubic crystals made the holes' density-of-states mass 1.8 times lighter.", "The remaining notes are on the crystal's structure and ground state.", "r²SCAN+rVV10 puts Cu's and Ag's filled d levels too high, so such a compound's gap is typically 1 to 2 eV too narrow, and can close."], "structure": {"cell": {"a": 10.423}, "sites": [["Cs", "8c", 0.25, 0.25, 0.25], ["Ag", "4a", 0, 0, 0], ["In", "4b", 0.5, 0.5, 0.5], ["Cl", "24e", 0.2576, 0, 0]], "relaxed_in": "r²SCAN+rVV10", "starting_structure": "a measured one from the Crystallography Open Database"}, "values": {"electron_mass_mₑ": 0.3, "electron_density_of_states_mass_mₑ": 0.3, "effective_density_of_conduction_states_at_300_K_per_cm3": 4.1e+18, "conduction_bottom_at": "Γ", "distance_to_the_next_conduction_band_eV": 4.02, "hole_mass_mₑ": 0.83, "hole_density_of_states_mass_mₑ": 5.1, "effective_density_of_valence_states_at_300_K_per_cm3": 2.9e+20, "valence_top_at": "Γ", "distance_to_the_next_valence_band_eV": 0.0}, "ground_state": {"method": "r²SCAN+rVV10", "program": "dft", "energy_above_hull_meV_per_atom": 0, "magnetic_order": "none"}, "notes_on_the_results": {"notes": ["Two bands meet at the valence top."]}, "run_times": {"this_property": ["r²SCAN+rVV10 single point with band energies, 3 runs (10 atoms, 3×3×3 k-mesh): from 9 s (bands at 1 k-point) to 13 s (bands at 40 k-points) on 4 vCPUs, summing to 35 s.", "r²SCAN+rVV10 single point with band energies, 4 runs (10 atoms, 3×3×3 k-mesh): from 7 s (bands at 87 k-points) to 14 s (bands at 320 k-points) on 16 vCPUs (AMD EPYC), summing to 38 s.", "BoltzTraP2, band interpolation and Boltzmann transport (10 atoms, 3 bands, 282 irreducible k-points): 9 s on 4 vCPUs (AMD EPYC).", "Together these used 13 vCPU-minutes."]}}